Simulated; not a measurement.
{"formula": "In2O3", "space_group": "Ia-3", "property": "the electronic and static permittivities, Born charges and optical vibrations at Γ", "method": {"name": "the dielectric response, starting from the crystal as relaxed in revPBE", "program": "our DFT code", "run_in": "revPBE", "as_run": ["Our DFT code calculated the response to a field and the vibrations at Γ by perturbation theory in revPBE, for the relaxed crystal. The k-mesh may be coarse for the vibrations. It wasn't refined further, since a small error in their forces would change the static permittivity by under 4%."], "by_quantity": ["birefringence: revPBE, of the electrons alone, at long wavelengths; in size", "refractive index: revPBE, of the electrons alone, at long wavelengths"], "in_general": "Perturbation theory gives the electronic permittivity and, except in most magnets, the Born charges. Where it can't take the ground state's functional, another stands in. Harmonic vibrations give the ions' part. Against measurements, r²SCAN's electronic permittivity was typically 5% off (HSE06's 2%), at worst 31% high or 66% low, and the top frequency 3%. Across 120 crystals, r²SCAN's static permittivity was typically 4% off below 20, and 21% above. Our DFT code gives the electrons' response and force constants. A repeat uses VASP. Our own scripts take slopes where runs give only forces or Berry phases, impose symmetry and sum rules, find the modes, and apply Gonze and Lee's formulas.", "caveats": ["In our tests r²SCAN's ε∞ was 7% above measurement in GaAs, but 29% in Cu₂O, whose band edge has d states."]}, "notes": ["Our DFT code calculated the response to a field and the vibrations at Γ by perturbation theory in revPBE, for the relaxed crystal. The k-mesh may be coarse for the vibrations. It wasn't refined further, since a small error in their forces would change the static permittivity by under 4%."], "caution": "Some of these results are doubtful; see the notes after them.", "structure": {"cell": {"a": 10.355}, "sites": [["In", "8a", 0, 0, 0], ["In", "24d", 0.2842, 0, 0.25], ["O", "48e", 0.0952, 0.1394, 0.6329]], "relaxed_in": "revPBE", "starting_structure": "a measured one from the Crystallography Open Database"}, "values": {"electronic_permittivity": 5.04, "static_permittivity": 12.5, "refractive_index": 2.246, "birefringence": 0, "lowest_optical_vibration_at_Γ_in_cm⁻¹": 94, "highest_vibration_at_Γ_without_the_longitudinal_shift_in_cm⁻¹": 565, "highest_vibration_at_Γ_with_the_longitudinal_shift_in_cm⁻¹": 565}, "notes_on_the_results": {"notes": ["Electronic permittivity ε∞, with the ions held: 5.04. Well below the gap and above the vibrations, the mean gives a refractive index of 2.246. In revPBE, whose gaps are usually too narrow, the least direct gap is only 0.92 eV, so the index and the figures that follow from it may be too large. In our tests r²SCAN's ε∞ was 7% above measurement in GaAs, but 29% in Cu₂O, whose band edge has d states.", "Born charges in e, as means over directions: In1 +3.27 (principal values +2.59, +3.62 and +3.62), In2 +3.29 (principal values +3.01, +3.24 and +3.63), O −2.19 (principal values −2.56, −2.04 and −1.98).", "Static permittivity, with the ions free and the cell held: 12.5. Of the 7.41 that the ions add to the mean, 3.79 comes from the vibration at 321 cm⁻¹ (kinetic energy 88% O and 12% In), 1.31 from that at 298 cm⁻¹ (89% O and 11% In) and 1.23 from that at 364 cm⁻¹ (93% O). The lowest vibration that adds 0.1 or more is at 195 cm⁻¹ (92% In), and adds 0.19. The polar vibrations' mean frequency, weighted by what each adds and taken over inverse squares, is 314 cm⁻¹.", "Optical vibrations at Γ, without the longitudinal shift, run from 94 to 565 cm⁻¹, and number 117. The lowest one's kinetic energy is 96% In, and the highest one's 97% O. With the field that a long polar wave brings, the polar vibrations reach 555 cm⁻¹ at most, so the highest frequency is still the 565 of one that isn't polar."], "on_the_method": {"caveats": ["In revPBE, whose gaps are usually too narrow, the least direct gap is only 0.92 eV, so the index and the figures that follow from it may be too large."]}}, "run_times": {"this_calculation": ["Our DFT code, revPBE DFPT Γ-point phonons, permittivity and Born charges with their ground state (40 atoms, 4×4×4 k-mesh, 8×8×8 k-mesh for the field's response in a reduced basis): 21 min on 16 vCPUs (AMD EPYC)."]}}